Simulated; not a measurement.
{"formula": "ZrCoP", "space_group": "P2_1/m", "property": "optical response and colour of a metal", "method": {"name": "r²SCAN", "program": "dft", "known_error": "In our tests on 21 metals, its reflectance near 633 nm missed the measured one by 4 percentage points in the median, but by 19 to 28 in copper, TiN and AuAl₂, and in an earlier test by 38 in VN."}, "notes": ["The spectrum is that of independent particles, without local fields or spin–orbit coupling. The free electrons' damping isn't calculated, but taken as 0.1 eV. The transitions between bands are smeared by 0.1 eV, and their lifetimes, which would smooth peaks and dips, are left out.", "A reflectance is a flat surface's at normal incidence, and the colour is that of its mirror reflection in daylight. They and ε are means over polarisations. The film is free-standing and has that mean ε, and the sunlight is AM1.5G. The sphere is far smaller than the wavelength, and a value for a range is a mean over photon energy.", "The lowest plasmon is taken as the first energy at which ε₁ rises through zero with an ε₂ under 2, or under 5 if that zero is sharp. The strongest peak of energy loss can lie far higher. Over 8 eV ε₁ often grazes zero, so the plasmon can be many eV wide, and another zero could have counted. Its energy hasn't been tested against measurement.", "The remaining notes are on the crystal's structure and ground state.", "r²SCAN puts the magnetic metals Cr, Fe and Co too low in energy beside many of their compounds, so one that has been made can seem unstable, most of all where that element is among its competing phases."], "caution": "The crystal's structure or ground state is in some doubt; see the notes after the results.", "structure": {"cell": {"a": 6.236, "b": 3.706, "c": 10.763, "beta": 90.09}, "sites": [["Zr", "2e", 0.0185, 0.25, 0.1228], ["Zr", "2e", 0.1558, 0.25, 0.4234], ["Zr", "2e", 0.5204, 0.25, 0.2057], ["Co", "2e", 0.143, 0.25, 0.7048], ["Co", "2e", 0.5058, 0.25, 0.5893], ["Co", "2e", 0.64, 0.25, 0.9595], ["P", "2e", 0.2748, 0.25, 0.9266], ["P", "2e", 0.7229, 0.25, 0.4137], ["P", "2e", 0.7732, 0.25, 0.7482]], "relaxed_in": "r²SCAN", "starting_structure": "a calculated one from the Alexandria database"}, "values": {"unscreened_plasma_energy_of_free_electrons_eV": 1.87, "least_unscreened_plasma_energy_over_polarisations_eV": 1.44, "polarisation_of_plasmon_and_onset": "in the direction in which the crystal conducts best", "lowest_plasmon_eV": 20.45, "interband_onset_eV": null, "reflectance_percent": {"450 nm": 50, "550 nm": 51, "633 nm": 54, "650 nm": 54}, "permittivity_at_633_nm": {"ε1": 6.6, "ε2": 25}, "interband_ε2": {"0.5 eV": 32, "0.75 eV": 26, "1 eV": 25, "1.25 eV": 28, "1.5 eV": 30, "2 eV": 24, "3 eV": 17, "5 eV": 11}, "colour_CIELAB": {"L*": 77, "a*": 2, "b*": 2, "C*": 3}, "sunlight_absorbed_by_an_opaque_piece_percent": 47, "daylight_through_a_10_nm_film_percent": 21, "width_of_hyperbolic_range_eV": 0.0, "absorption_of_a_small_sphere_in_water_um2_per_um3": {"400 to 700 nm": 12, "700 to 1350 nm": 3.4}, "mean_interband_ε2_from_800_to_2500_nm": 28}, "ground_state": {"method": "r²SCAN", "program": "dft", "energy_above_hull_meV_per_atom": 39, "magnetic_order": "none"}, "notes_on_the_results": {"notes": ["The free electrons' plasma energy is 1.87 eV (2.5 along b, 1.5 nearly perpendicular to the ab plane and 1.4 at 9° from a). The plasmon is given for light polarised in the direction in which the crystal conducts best. That polarisation's ε₁ first rises through zero at 0.45 eV, but with an ε₂ of 42 that is too damped to count as a plasmon. The lowest zero that is sharp, or has little loss, is the plasmon at 20.45 eV.", "Up to 8 eV, the mean ε₂ of the transitions between bands has a local peak of 31 at 1.4 eV. For light polarised in the direction in which the crystal conducts best, the ε₂ of the transitions between bands is already over 1 at 0.3 eV, the lowest energy that is looked at, so no onset is given. A clear window, in which it stays under 1 just above the plasmon, is looked for only where the plasmon lies under 5 eV.", "The absorption of a small sphere of it in water has no strong, clear peak between 0.5 and 5 eV, but rises to 37 μm² per μm³ by 5 eV. The sphere's plasmon needs ε₁ near −3.5 and a small ε₂.", "From 2.89 eV to 3.79 eV, ε₁ is negative for one polarisation and positive for another, and that is the widest of several such stretches. But to count as hyperbolic it has to be larger in size than ε₂ in both, and no such range is 0.05 eV wide. Within that stretch it comes nearest at 3.55 eV, where ε is −1.6 + 12i at 32° from a and 1.5 + 12i along b.", "The remaining notes are on the crystal's structure and ground state.", "The crystal lies 39 meV per atom above another structure of this formula, one from the Materials Project in space group Pnma."]}, "run_times": {"this_property": ["r²SCAN single point with independent-particle optics (18 atoms, 240 k-points, 120-point k-mesh for the optics, 242 bands, k·p interpolation between the k-points): 1.8 min on 16 vCPUs (Intel Xeon)."]}}